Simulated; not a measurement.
{"formula": "SrTcO4F", "space_group": "C2/m", "property": "spin–orbit splittings at the band edges", "method": {"name": "r²SCAN with spin–orbit coupling", "program": "dft", "known_error": "In our tests on 11 semiconductors with no atom heavier than tellurium, r²SCAN's split-off energies were typically 5% under the measured ones (in Carrier and Wei, arXiv:cond-mat/0403409), while its gaps are usually too narrow, and its spin splittings have had only one test against measurement (Sakano et al., arXiv:1205.3005)."}, "notes": ["The bands, and so the gap, were made self-consistent with spin–orbit coupling, with no atom moved.", "The crystal has an inversion, which with time reversal keeps every level twofold, so no band's spins are split.", "Coordinates of k are in the reciprocal axes of the conventional cell.", "The remaining notes are on the crystal's structure and ground state.", "The gap in r²SCAN is typically 20 to 30% too narrow, by our tests."], "values": {"r²SCAN_gap_without_the_coupling_eV": 3.36, "r²SCAN_gap_with_the_coupling_eV": 3.36, "valence_top_at": "zone-boundary point k = (0.5, 0.5, 0)", "conduction_bottom_at": "zone-boundary point k = (0, 0, 0.5)", "valence_spin_splitting_meV": 0, "valence_spin_splitting_coefficient_α_eV_Å": 0, "conduction_spin_splitting_meV": 0, "conduction_spin_splitting_coefficient_α_eV_Å": 0}, "structure": {"cell": {"a": 9.584, "b": 7.924, "c": 7.254, "beta": 104.13}, "sites": [["Sr", "4i", 0.1909, 0, 0.1281], ["Tc", "4i", 0.3503, 0, 0.7305], ["O", "4i", 0.2522, 0, 0.5008], ["O", "4i", 0.4711, 0, 0.2663], ["O", "8j", 0.1849, 0.3249, 0.1482], ["F", "4i", 0.0395, 0, 0.825]], "relaxed_in": "r²SCAN", "starting_structure": "a calculated one from the Alexandria database"}, "ground_state": {"method": "r²SCAN", "program": "dft", "energy_above_hull_meV_per_atom": 80, "magnetic_order": "none"}, "notes_on_the_results": {"notes": ["Without the coupling, neither edge is a threefold level that lies clear of the other bands, so no split-off energy is given."]}, "run_times": {"this_property": ["r²SCAN+SOC single point with band energies (14 atoms, 45 k-points, with a search for the band edges over many further k-points): 18 s on 16 vCPUs (Intel Xeon)."]}}